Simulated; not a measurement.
{"formula": "Ti3AlC4", "space_group": "Pm-3m", "property": "a calculation that gave no result", "of": {"calculation": "a search for hops in a learned potential", "settings": {"ion": "Al", "by": "interstitial"}}, "method": {"name": "a search for hops in a learned potential, for the crystal as relaxed in r²SCAN", "program": "UPET 0.3.1, and the DFT code"}, "structure": {"cell": {"a": 4.314}, "sites": [["Ti", "3c", 0, 0.5, 0.5], ["Al", "1a", 0, 0, 0], ["C", "1b", 0.5, 0.5, 0.5], ["C", "3d", 0.5, 0, 0]], "relaxed_in": "r²SCAN", "starting_structure": "an ordered model of a disordered alloy, made by putting other elements into a structure from the Materials Project or the Crystallography Open Database and relaxing it with the learned potential PET-OMat"}, "ground_state": {"method": "r²SCAN", "program": "dft", "energy_above_hull_meV_per_atom": 233, "magnetic_order": "none"}, "notes_on_the_results": {"notes": ["No barrier is given for interstitial Al, since the search in the learned potential failed to reach the saddle of a hop that may decide the barrier, and a second search, in PET-OMat, gave no sound path either. So DFT had no sound path to calculate. The search ran in the learned potential PET-MAD, in a supercell of 64 atoms that repeats every 8.6 Å, with the crystal's lattice held. The interstitial and its saddles were then relaxed again in a cell of 256 atoms (14.9 Å), whose energies are given. The interstitial can rest in several forms. Form A is at (0.23, 0.23, 0.23), with 4 C at 1.87 to 2.02 Å and 3 Ti at 2.28 Å. Form B, which is 0.14 eV higher, is a pair of Al atoms 2.10 Å apart that share one Al site. Energies are counted from the interstitial's lowest form. The interstitial's lowest hops are one from form A to form B, in which 2 atoms move together, by 1.05 and 1.02 Å, with its saddle at 0.41 eV (0.60 in the smaller cell); one from form B to form B, in which 3 atoms move together, by 3.02, 1.05 and 1.05 Å, at 3.07 eV (3.78 in the smaller cell); one from form B to form B, in which 3 atoms move together, by 2.83, 1.05 and 1.05 Å, at 3.07 eV (3.78 in the smaller cell); one from form A to form B, in which 2 atoms move together, by 2.78 and 1.05 Å, at 3.08 eV (3.78 in the smaller cell); one from form A to form A, of 3.06 Å, at 3.09 eV (3.80 in the smaller cell). Of 15 candidate hops, 5 were followed to a saddle. As the potential relaxes them, without DFT, the hops that it followed to a saddle cross the crystal in all three directions at 3.07 eV, which fails a check and may be far off. That figure doesn't count as a value. Halfway along, and roughly relaxed by the potential in the smaller cell, 2 hops whose saddles weren't reached lie at 0.47 eV and 3.77 eV. The search broke down there, so that is no result. Their bands had their highest images at 15.01 eV and 5.03 eV when given up, which is no result either. The search was then repeated with PET-OMat as the potential. As the potential relaxes them, without DFT, the hops that it followed to a saddle cross the crystal in all three directions at 2.81 eV, which fails a check and may be far off. That figure doesn't count as a value. Halfway along, and roughly relaxed by the potential in the smaller cell, one hop whose saddle wasn't reached lies at 0.75 eV. The search broke down there, so that is no result. Its band had its highest image at 6.00 eV when given up, which is no result either. Every barrier, place, length and energy here, but the perfect crystal's, comes from structures that the learned potential relaxed and DFT didn't. Fixed settings of the search for hops, unless a run says otherwise: BFGS relaxes the defect's forms to 0.015 eV/Å or for 150 steps, whichever comes first. A band starts with 5 to 9 images between its ends, and has springs of 1 eV/Å² and the improved tangent. FIRE moves it to 0.3 eV/Å or for 25 steps, and then, with its top image climbing and looser limits for the others, to 0.04 eV/Å or for 80 steps. A band that passes a resting place is split there. A top image that hasn't settled is then moved on its own, by BFGS. A hop is given up if its ends relax to other places, if over 0.12 eV/Å is left on its top image, or if an atom jumps over 2.2 Å between images. In a larger cell BFGS relaxes each form and saddle to 0.01 eV/Å or for 110 steps, with a saddle kept from moving along its band. Any band still running 120 minutes into the search is stopped, and so is any relaxation at 180 minutes. Within one search, any second potential only recalculates the energies, with no atom moved, and its figures aren't given here.", "In hindsight, the atoms don't move in step in the hops whose moves are 2.83, 1.05 and 1.05 Å; and 2.78 and 1.05 Å, though they're said to move together. At the top of each path, at least one of them has under a third of the fastest one's pace, for the length of its move."]}, "run_times": {"this_calculation": ["The learned potential PET-MAD, relaxations and nudged elastic bands for an interstitial's hops (65 atoms, at least 5 paths, minima and saddles relaxed again with 257 atoms): 24 min on 16 vCPUs (Intel Xeon).", "The learned potential PET-OMat, relaxations and nudged elastic bands for an interstitial's hops (65 atoms, at least 7 paths, minima and saddles relaxed again with 257 atoms): 20 min on 16 vCPUs (AMD EPYC).", "Together these used 12 vCPU-hours."]}}